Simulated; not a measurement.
{"formula": "IrSb3", "space_group": "Im-3", "property": "relaxed structure and ground state", "method": {"name": "AM05", "program": "VASP 6.6.1", "in_general": "The crystal is relaxed with density functional theory in VASP, a plane-wave PAW code, using AM05, a GGA functional, with spin. DFT starts from a learned potential's guess (PET-MAD or PET-OMat) where that lies near the starting structure, and from the starting structure too where the guess goes far. A few collinear magnetic orders are tried wherever a moment survives, and the relaxation keeps the starting symmetry unless such an order lowers it. All this is at 0 K, for perfectly ordered crystals, without zero-point energy, spin–orbit coupling, a Hubbard U or long-range dispersion forces. VASP gives the energies, forces and stresses, and our own optimiser moves the atoms and the cell, with the stress corrected for the finite cutoff."}, "structure": {"cell": {"a": 9.268}, "sites": [["Ir", "8c", 0.25, 0.25, 0.25], ["Sb", "24g", 0, 0.1541, 0.3401]], "relaxed_in": "AM05", "starting_structure": "a measured one from the Crystallography Open Database", "before_relaxation": {"space_group": "Im-3", "cell": {"a": 9.249}, "sites": [["Ir", "8c", 0.25, 0.25, 0.25], ["Sb", "24g", 0, 0.157, 0.343]]}}, "values": {"volume_Å3_per_atom": 24.88, "density_g_per_cm3": 9.3, "formation_energy_eV_per_atom": -0.333, "band_gap_eV": 0.17, "least_direct_gap_eV": 0.17, "magnetic_order": "none"}, "measured": ["Measured at an unlisted temperature: a = 9.249 Å (Kjekshus and Pedersen, Acta Crystallographica 14, 1065, 1961; COD 2310426). The relaxed volume is 0.6% larger. In the measured cell, the relaxed fractional coordinates put every atom within 0.04 Å of its measured place."], "notes_on_the_results": {"notes": ["Relaxed IrSb₃: space group Im-3, 16 atoms in the primitive cell, 24.88 Å³ per atom, 9.30 g/cm³", "Neighbours: Ir has 6 Sb at 2.62 Å [octahedron, angles 85 to 95°]. Sb has 2 Ir at 2.62 Å and 2 Sb at 2.86 and 2.96 Å.", "Formation energy: −0.333 eV per atom, from fcc Ir (space group Fm-3m) and rhombohedral Sb (space group R-3m).", "Magnetism: no moments survive from a start with parallel spins.", "Band gap (AM05): 0.17 eV, direct, at Γ."]}, "run_times": {"this_calculation": ["VASP, AM05 single point, 2 runs (16 atoms): 63 s (4×4×4 k-mesh) and 89 s (3×3×3 k-mesh, spin-polarised, light settings) on 32 vCPUs.", "The learned potential PET-OMat, finite-difference Hessian to precondition DFT's relaxation (16 atoms): 10 s on 4 vCPUs (AMD EPYC).", "VASP, AM05 relaxation (16 atoms, 3×3×3 k-mesh, 3 steps): 1.8 min on 32 vCPUs (Intel Xeon).", "VASP, AM05 single point with band energies (16 atoms, 4×4×4 k-mesh, bands at 29 k-points): 3.2 min on 32 vCPUs (AMD EPYC).", "Together these used 4.0 vCPU-hours."]}}